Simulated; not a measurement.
{"property": "adsorption energy", "adsorbate": "CoCp(CO)2", "adsorbate_name": "dicarbonyl(cyclopentadienyl)cobalt", "adsorbate_formula": "C7H5CoO2", "surface": "bare CoSi₂(111), ending in a Si–Co–Si trilayer", "series": ["Adsorption of CoCp(CO)2 on bare silicides and aluminides, changing the compound"], "definition": "The energy of the slab with one adsorbate, less those of the relaxed clean slab and the free adsorbate, so that a negative one means binding. It has no zero-point, thermal or spin–orbit term.", "method": "Plane-wave PAW DFT, with a dipole correction and Gaussian smearing of 0.2 eV, extrapolated to none. r²SCAN+rVV10 relaxed the slabs at a cutoff of 570 eV with a shifted 3×3 mesh. rev-vdW-DF2 and vdW-DF2 each relaxed the lowest structure and its references again, with no search of its own (so a looser form may be lower in it) and with the slab scaled to its own lattice, at 510 eV (570 for vdW-DF2). The free adsorbate is in a box, at Γ with 0.01 eV of smearing, relaxed from a conformer that the learned potential OrbMol chose. The DFT code's cutoffs are the middle of a smooth edge, and its single points have its search for lower electronic states. The slab's runs have no spin, and that with the adsorbate was tested for a magnetic state.", "slab": "The slab was cut from the bulk crystal, with 3 Si–Co–Si trilayers. The lowest is held at the bulk's places. Its cell has 54 Si and 27 Co, and one adsorbate on one side, which is 0.91 per nm².", "search": "The learned potential PET-MAD with D3 and another learned potential proposed poses from 240 starts and 48 further moves. DFT took a few steps in 14 trials, and went on to relax 4. The search was for the whole molecule, and didn't look for its reactions, whose products may lie much lower. A further search with PET-MAD, from 80 more starts, let the molecule's ligands slip on its metal, and DFT's trials include its best whole poses. Starts were put in contact, so a barrier may lie between the gas and a structure here.", "known_errors": "This sort of face wasn't checked against measurements. On others r²SCAN+rVV10 mostly bound small adsorbates too strongly, with mean errors of 23% for atoms, radicals and CO on bare metals, 31% for other molecules there and 41% on bare conducting compounds. Against the RPA on its own structures, on Cu, Ru, Mo and TiN, r²SCAN+rVV10 bound molecules more strongly by 0.42 eV on average (44%, in 38 cases), and atoms and radicals by 0.45 eV (12%, in 17). rev-vdW-DF2 did so by 21% and 13%. In 70 random cases, two searches that were at least as thorough as this one differed by over 0.05 eV in five (by up to 1.2 eV, or about 50%), and in a sixth only one of them found a minimum with the molecule whole. So a lower structure is missed in a few per cent or more. In 25 cases, 1.3 to 2 times the area moved the energy by 0.02 eV on average (1%), and 0.19 at most. On ten metallic faces two more held layers moved CO's and O's energies by 0.06 eV on average (2%), and by 0.13 at most.", "doubts": ["Some of these results are doubtful; see the notes after them."], "adsorption_energy_eV": {"r²SCAN+rVV10": -1.85, "rev-vdW-DF2": -1.56, "vdW-DF2": null}, "why_null": {"vdW-DF2": "It didn't keep this form in that functional. It is split into C6H5CoO (bonded to the surface's Si) and CO (bonded to the surface's Co). Within the adsorbate 1 Co–C bond opened. Within the slab 1 Co–Si bond opened."}, "agreement": "The 2 functionals agree on the sign. They span 0.29 eV, or 16% of r²SCAN+rVV10's value.", "in_r²SCAN+rVV10": {"geometry": {"about": "A bond here is a distance within 0.4 Å of the sum of two covalent radii, or 0.3 Å with H.", "binding": "1 of its C is bonded to 1 Co of the surface; its Co is bonded to 1 Si of the surface.", "bonds_to_the_surface": {"adsorbate C (which had bonds to 1 Co and 1 O) to surface Co": {"ang": [1.8], "bond_index_ICOBI": [0.61]}, "adsorbate Co (which had bonds to 7 C) to surface Si": {"ang": [2.33], "bond_index_ICOBI": [0.51]}}, "height_of_its_lowest_C_over_the_outermost_Si_ang": 1.66, "its_most_changed_bonds_free_and_adsorbed_ang": {"Co–C": [[1.714, 2.072], [2.052, 2.121], [2.091, 2.141], [2.063, 2.092]], "C–O": [[1.15, 1.178], [1.15, 1.145]], "C–C": [[1.437, 1.425], [1.405, 1.413], [1.415, 1.408], [1.423, 1.42]]}, "angles_free_and_adsorbed_deg": {"at its bonded C": [[179.8], [121.4]]}, "largest_move_in_the_slab_but_for_H_ang": {"Co": 0.59}, "shortest_distance_to_its_periodic_images_ang": 5.66}, "parts_of_the_energy_eV": {"straining_the_slab": 0.71, "straining_the_adsorbate": 2.1, "between_its_periodic_images_without_the_slab": -0.01, "joining_the_two_in_those_shapes": -4.65}, "rVV10's_term_within_the_whole_eV": -0.64, "bader_charges_e": {"net_on_the_adsorbate's_atoms": -0.18, "at_its_closest_bonds_before_and_after": {"adsorbate C (which had bonds to 1 Co and 1 O)": [0.97, 0.72], "surface Co": [-1.02, -0.47], "adsorbate Co (which had bonds to 7 C)": [0.67, 0.53], "surface Si": [0.41, 0.47]}}, "dipole_of_the_free_adsorbate_debye": 3.1, "work_function_clean_and_covered_eV": [5.33, 4.17], "d_band_centre_of_the_clean_site_from_the_fermi_level_eV": {"Co": -1.28}, "other_relaxed_structures": [{"binding": "1 of its C is bonded to 1 Co of the surface; its Co is bonded to 1 Si of the surface; 1 of its O is bonded to 1 Si of the surface.", "closest_bonds": ["adsorbate C (which had bonds to 1 Co and 1 O) to surface Co, 1.80 Å", "adsorbate Co (which had bonds to 7 C) to surface Si, 2.39 Å"], "energy_from_the_same_zero_eV": -1.67}], "structure": {"about": "In Å, from the slab's nearest atom, with z along the outward normal.", "cell_ang": [[11.259, 0.0, 0.0], [-5.629, 9.75, 0.0], [0.0, 0.0, 29.0]], "adsorbate": ["Co 1.21 -0.64 2.27", "C 1.25 0.83 3.81", "C 1.46 -0.46 4.33", "C 2.65 -1.00 3.72", "C 3.15 -0.02 2.83", "C 2.27 1.09 2.86", "H 0.41 1.48 4.04", "H 0.83 -0.97 5.05", "H 3.07 -1.97 3.90", "H 4.04 -0.11 2.22", "H 2.36 1.99 2.27", "C 0.43 -2.17 2.50", "O -0.04 -3.15 2.84", "C -0.59 0.21 1.69", "O -1.38 0.57 2.49"], "nearest_atoms_of_the_slab": ["Co 0.00 0.00 0.00", "Si 1.98 -1.17 0.13", "Si -1.95 -1.18 0.04", "Si 0.04 2.28 0.09", "Si 3.82 2.15 -0.06", "Co 3.79 -0.04 -0.70", "Si 5.69 -1.12 0.00", "Si 0.05 -4.39 -0.04", "Co 1.92 3.21 -0.61", "Si -1.78 1.03 -1.32", "Co 1.92 -3.28 -0.68", "Si -3.71 2.13 0.03", "Si 1.85 1.02 -1.29", "Si 0.05 -2.13 -1.30", "Co -3.70 -0.03 -0.64", "Co -1.82 -3.28 -0.62"]}}, "as_the_other_functionals_relaxed_it": {"rev-vdW-DF2": {"lattice_longer_by_percent": 0.8, "bond_from_its_C_to_Co_ang": 1.82}}, "orbital_levels_from_the_vacuum_eV": {"about": "An empty level within 1.2 eV of the vacuum is left out.", "r²SCAN+rVV10": {"free_adsorbate": {"highest_filled": -5.24, "lowest_empty": -2.22}}}, "notes_on_the_results": {"doubts": ["It counts as whole, but has 1 Co–C bond stretched by over 18%, and so has gone part of the way to a reaction."]}, "runs_below": "They are those on the slab with its adsorbate, and any that ran out of memory. The references' had like inputs, and are left out with their warnings. The first steps were stopped after six on purpose, which the DFT code can call a failure.", "run_times": ["relaxations with a learned potential, and not DFT (96 atoms): 30 s on one shared H100.", "search for poses with the learned potential PET-MAD-S 1.6.0 and D3, 2 runs (96 atoms): 1,706 to 1,838 s each on 16 vCPUs (AMD EPYC).", "r²SCAN+rVV10 first steps from several poses in the DFT code, 4 runs (96 atoms): 898 to 2,304 s each on 8 vCPUs (AMD EPYC, Intel Xeon).", "r²SCAN+rVV10 relaxation, 4 runs (96 atoms): 682 to 1,318 s each on 8 vCPUs (AMD EPYC).", "r²SCAN+rVV10 single point (96 atoms): 1,067 s on 16 vCPUs (AMD EPYC).", "r²SCAN+rVV10 single point (96 atoms): 327 s on 8 vCPUs (AMD EPYC).", "rev-vdW-DF2 relaxation (96 atoms): 642 s on 8 vCPUs (AMD EPYC).", "rev-vdW-DF2 single point (96 atoms): 89 s on 8 vCPUs (AMD EPYC).", "vdW-DF2 relaxation (96 atoms): 1,399 s on 8 vCPUs (AMD EPYC).", "vdW-DF2 single point (96 atoms): 140 s on 8 vCPUs (AMD EPYC)."]}